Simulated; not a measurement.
{"material": "amorphous SiO₂/largely crystalline HfO₂ with an oxide layer of 75% Ba and 25% B", "family": "dipole layers between amorphous silica and largely crystalline hafnia", "design": {"dopant": "B", "codopant": "Ba", "share": 75}, "added_cations_1e14_per_cm2": {"B": 1.81, "Ba": 5.44}, "method": "Learned potentials made this structure. NEP89 quenched the two films, and PET-MAD relaxed them, and then, with every mass set to 25 u, melted the middle of the stack at 5000 K, held it at 3200 K for 4.5 ps, cooled it to 1400 K in 9 ps and then to 100 K, and relaxed it. r²SCAN at 500 eV (PAW, Γ point, dipole correction) then relaxed it for up to 12 steps, towards 0.12 eV/Å. Atoms tagged 0 stayed where the potentials put them, and those tagged 2 moved as one body. The undoped stacks' and crystalline oxides' values were calculated beforehand in the DFT code, with the same PAW files. A threshold shift is the vacuum step of a blank, which is the same stack with a layer of HfO₂, less this stack's.", "check_against_measurements": "This method missed its check: for six elements, differences between mean shifts were 0.32 V off, where 0.25 was allowed and predicting no change gives 0.44. That supports a large change's direction, and not its size. The other quantities are unchecked. No measured shift was compared for B. No measured shift was compared for Ba.", "limits": "There is no silicon channel, gate metal or fixed charge, and the layer was put at the interface by hand. The potentials have no explicit long-range electrostatics. PET-MAD's energies favour large dipoles more than r²SCAN's do, so it probably exaggerates differences between layers. The slab's free faces can set its gap. The melt's height is fixed by an assumed volume for each oxide, which the added thickness mostly repeats.", "note": "This is one small glass. Its step scatters from glass to glass by 0.6 to 1.2 V, depending on the layer, so only the mean of many is a prediction. A state's shares are as the DFT code divides it among the atoms, and another division would give other shares.", "zero_of_the_shifts": "The blank only adds HfO₂ to HfO₂, which should shift nothing, yet its vacuum step lies 0.26 ± 0.05 V from that of the stack with no layer, for an unknown cause. So the zero of these shifts is unsure by about that much, and those from the blank were mostly more negative than the measured ones.", "threshold_shift_of_all_cells_V": {"mean": -1.201, "standard_error": 0.093, "cells": 127, "mean_from_the_stack_with_no_layer": -0.94}, "r2SCAN": {"vacuum_step_hafnia_less_silica_eV": -0.597, "slab_gap_eV": 3.758, "highest_filled_state_shares": {"Si": 0.0, "O": 0.92, "Hf": 0.01, "Ba": 0.06, "B": 0.01}, "lowest_empty_state_shares": {"Si": 0.08, "O": 0.56, "Hf": 0.17, "Ba": 0.18, "B": 0.0}, "threshold_shift_V": -1.187, "largest_force_left_eV_per_angstrom": 0.468, "dopants": {"B": {"effective_coordination_number": 2.93, "oxygen_bond_angstrom": 1.38, "share_of_its_oxygens_on_Si": 0.0, "share_of_its_oxygens_on_Hf": 0.5}, "Ba": {"effective_coordination_number": 5.11, "oxygen_bond_angstrom": 2.675, "share_of_its_oxygens_on_Si": 0.32, "share_of_its_oxygens_on_Hf": 0.55}}, "Si_O_Si_bridges": 46, "oxygens_on_one_Si": 4, "O_O_bonds": 0}, "structure_from_the_learned_potentials": {"cell_angstrom": [10.5, 10.5, 30.0], "elements": "Si Si Si O O Si O Si O O O O O Si O Si O Si O O O Si O O Si O O O O O Si Si Si O Si Si O Si O O O O Si O Si O O O O O Si Si O O O Si Si O O O Si O O Si O O O O O O O O O O Hf O Hf Hf Hf O O Hf O O O O O O Hf Hf O Hf Hf O O Hf Hf O O Hf Hf Hf O O O Hf O Hf O Hf Hf O O O O O Hf O O Hf O O O O O O O O O O Hf O O O O O Hf O O Hf O O O Hf Ba Ba B O O O Ba Ba O Ba O O O O Ba O B", "tags": "01111111100001010101110111110010001100111110011111000000000100001001011121112222112112211221212212122121211122121112112211112121121122212122222111111111111111111", "positions_angstrom": [[6.223, 4.49, 6.794], [6.274, 4.445, 9.902], [8.738, 3.431, 11.633], [4.222, 2.613, 12.638], [9.304, 7.287, 13.424], [1.565, 5.624, 10.803], [1.075, 4.956, 9.424], [10.07, 5.787, 13.212], [0.345, 5.87, 11.804], [4.187, 0.811, 6.143], [7.568, 8.087, 6.245], [6.368, 3.982, 8.321], [7.666, 4.291, 6.046], [4.964, 6.767, 13.227], [9.73, 7.758, 7.726], [4.785, 1.116, 12.181], [4.166, 2.169, 8.337], [7.828, 0.777, 12.956], [9.373, 4.705, 7.98], [8.98, 4.558, 12.823], [4.154, 10.463, 13.145], [3.11, 9.152, 12.933], [4.89, 8.663, 6.598], [2.331, 8.85, 14.267], [9.184, 8.372, 12.189], [6.367, 6.033, 10.252], [8.415, 7.503, 11.042], [6.374, 8.969, 10.719], [3.679, 10.112, 8.437], [10.27, 10.38, 7.453], [6.905, 9.435, 9.228], [9.988, 9.17, 8.467], [6.169, 7.696, 7.054], [6.127, 0.39, 8.618], [6.811, 7.379, 11.05], [4.077, 4.074, 11.878], [9.416, 6.224, 5.696], [9.2, 7.764, 6.191], [9.795, 3.401, 10.397], [2.592, 4.619, 11.573], [3.949, 7.78, 12.513], [0.093, 8.701, 11.519], [1.428, 8.599, 10.605], [8.571, 9.499, 9.144], [10.389, 3.931, 8.993], [6.422, 7.135, 12.611], [8.774, 1.96, 12.324], [7.33, 3.694, 10.876], [2.093, 7.117, 10.459], [8.46, 9.765, 12.648], [9.216, 4.729, 6.35], [3.746, 9.859, 6.816], [6.428, 7.874, 8.677], [5.076, 3.48, 6.188], [2.205, 9.547, 6.276], [0.645, 10.102, 6.12], [0.906, 2.618, 6.451], [0.977, 9.071, 9.087], [0.717, 1.18, 5.648], [4.823, 3.985, 10.456], [3.995, 2.358, 6.717], [5.842, 6.102, 6.755], [2.51, 2.918, 6.325], [4.596, 0.791, 9.1], [4.338, 0.934, 10.652], [0.59, 2.769, 8.071], [10.373, 3.712, 5.774], [2.432, 9.523, 11.471], [10.183, 8.895, 5.425], [4.988, 6.889, 14.808], [6.386, 0.991, 12.213], [4.734, 5.154, 12.917], [9.758, 4.616, 22.753], [4.526, 8.557, 20.555], [8.068, 4.65, 19.349], [9.625, 6.053, 18.973], [1.009, 0.481, 23.046], [6.258, 8.389, 24.143], [2.754, 3.143, 24.145], [6.258, 9.863, 22.753], [0.784, 5.158, 17.132], [9.769, 2.117, 20.475], [6.257, 1.891, 22.56], [0.989, 0.737, 20.953], [6.006, 8.406, 18.443], [4.506, 1.846, 24.518], [1.007, 1.851, 24.518], [4.461, 0.769, 20.817], [6.277, 2.069, 20.399], [9.757, 3.145, 24.145], [2.759, 9.866, 22.759], [9.76, 7.395, 20.442], [6.254, 3.142, 24.145], [9.718, 3.508, 18.92], [1.007, 7.099, 24.519], [9.76, 8.394, 24.147], [4.393, 10.082, 18.941], [2.758, 1.893, 22.56], [1.047, 8.512, 20.813], [4.507, 0.479, 23.045], [4.505, 5.728, 23.038], [8.139, 9.986, 19.006], [6.26, 7.14, 22.556], [4.568, 5.989, 20.816], [8.003, 1.846, 24.516], [1.04, 9.936, 19.4], [8.152, 9.811, 17.082], [2.769, 2.179, 20.446], [8.008, 7.096, 24.512], [1.006, 5.732, 23.042], [6.152, 7.389, 20.498], [1.003, 4.293, 24.572], [8.015, 3.252, 20.784], [1.012, 3.264, 20.669], [2.801, 6.039, 18.885], [4.506, 4.287, 24.566], [0.991, 4.753, 19.161], [0.999, 6.003, 20.827], [9.763, 1.895, 22.561], [2.758, 8.392, 24.145], [4.382, 0.034, 17.054], [4.538, 3.252, 20.459], [6.332, 0.58, 19.009], [8.086, 0.742, 20.881], [8.006, 4.289, 24.567], [7.936, 5.969, 20.924], [9.76, 9.866, 22.758], [7.929, 8.454, 20.376], [2.67, 3.506, 18.799], [6.256, 4.613, 22.753], [2.806, 7.385, 20.402], [9.843, 0.754, 18.913], [4.509, 7.094, 24.512], [2.756, 7.143, 22.558], [9.768, 7.145, 22.559], [4.445, 4.463, 16.939], [8.006, 5.728, 23.04], [9.984, 8.712, 18.831], [2.754, 4.615, 22.756], [8.007, 0.478, 23.045], [4.509, 9.536, 24.57], [8.006, 9.538, 24.571], [1.01, 9.541, 24.575], [4.436, 4.65, 18.914], [6.051, 9.464, 15.559], [9.562, 7.277, 16.473], [6.463, 7.236, 17.86], [2.657, 8.787, 18.821], [6.433, 3.537, 18.796], [9.066, 4.509, 16.358], [6.498, 4.792, 15.49], [2.594, 6.619, 15.794], [0.466, 5.676, 14.503], [8.946, 1.767, 16.489], [2.608, 0.828, 18.924], [0.523, 3.054, 16.076], [6.354, 6.13, 18.765], [7.028, 7.074, 16.674], [2.958, 2.206, 16.505], [7.592, 0.935, 14.515], [10.448, 4.249, 16.427]]}, "structure_after_r2SCAN": {"cell_angstrom": [10.5, 10.5, 30.0], "elements": "Si Si Si O O Si O Si O O O O O Si O Si O Si O O O Si O O Si O O O O O Si Si Si O Si Si O Si O O O O Si O Si O O O O O Si Si O O O Si Si O O O Si O O Si O O O O O O O O O O Hf O Hf Hf Hf O O Hf O O O O O O Hf Hf O Hf Hf O O Hf Hf O O Hf Hf Hf O O O Hf O Hf O Hf Hf O O O O O Hf O O Hf O O O O O O O O O O Hf O O O O O Hf O O Hf O O O Hf Ba Ba B O O O Ba Ba O Ba O O O O Ba O B", "tags": "01111111100001010101110111110010001100111110011111000000000100001001011121112222112112211221212212122121211122121112112211112121121122212122222111111111111111111", "positions_angstrom": [[6.223, 4.49, 6.794], [6.185, 4.436, 9.889], [8.669, 3.341, 11.545], [4.174, 2.584, 12.58], [9.268, 7.14, 13.374], [1.509, 5.591, 10.751], [1.057, 4.985, 9.338], [10.013, 5.641, 13.091], [0.208, 5.821, 11.648], [4.187, 0.811, 6.143], [7.568, 8.087, 6.245], [6.368, 3.982, 8.321], [7.666, 4.291, 6.046], [4.752, 6.682, 13.322], [9.73, 7.758, 7.726], [4.744, 1.082, 12.182], [4.166, 2.169, 8.337], [7.814, 0.685, 12.947], [9.373, 4.705, 7.98], [8.878, 4.45, 12.742], [4.13, 10.442, 13.152], [2.899, 9.293, 13.095], [4.89, 8.663, 6.598], [1.977, 9.603, 14.333], [9.114, 8.249, 12.163], [6.211, 6.02, 10.262], [8.225, 7.43, 11.081], [6.298, 9.022, 10.678], [3.679, 10.112, 8.437], [10.27, 10.38, 7.453], [6.902, 9.446, 9.215], [9.988, 9.17, 8.467], [6.169, 7.696, 7.054], [6.127, 0.39, 8.618], [6.616, 7.406, 11.027], [3.951, 4.013, 11.785], [9.416, 6.224, 5.696], [9.2, 7.764, 6.191], [9.764, 3.354, 10.353], [2.436, 4.469, 11.473], [3.536, 7.764, 13.132], [0.001, 8.562, 11.44], [1.396, 8.553, 10.613], [8.571, 9.499, 9.144], [10.389, 3.931, 8.993], [6.041, 7.311, 12.539], [8.711, 1.859, 12.213], [7.253, 3.65, 10.825], [2.11, 7.08, 10.494], [8.426, 9.659, 12.653], [9.216, 4.729, 6.35], [3.746, 9.859, 6.816], [6.428, 7.874, 8.677], [5.076, 3.48, 6.188], [2.205, 9.547, 6.276], [0.645, 10.102, 6.12], [0.906, 2.618, 6.451], [0.977, 9.071, 9.087], [0.717, 1.18, 5.648], [4.739, 3.917, 10.384], [3.995, 2.358, 6.717], [5.842, 6.102, 6.755], [2.51, 2.918, 6.325], [4.596, 0.791, 9.1], [4.35, 0.875, 10.647], [0.59, 2.769, 8.071], [10.373, 3.712, 5.774], [2.358, 9.465, 11.535], [10.183, 8.895, 5.425], [5.126, 6.47, 14.848], [6.342, 0.98, 12.296], [4.52, 5.186, 12.729], [10.269, 3.33, 22.492], [5.018, 7.284, 20.301], [8.577, 3.352, 19.064], [10.136, 4.769, 18.783], [1.52, -0.805, 22.785], [6.769, 7.103, 23.882], [3.265, 1.857, 23.884], [6.769, 8.577, 22.492], [1.257, 4.025, 16.912], [10.302, 0.857, 20.221], [6.768, 0.605, 22.299], [1.51, -0.532, 20.699], [6.368, 7.062, 18.155], [5.017, 0.56, 24.257], [1.519, 0.565, 24.257], [4.971, -0.52, 20.557], [6.781, 0.788, 20.135], [10.269, 1.859, 23.884], [3.27, 8.58, 22.498], [10.252, 6.119, 20.211], [6.766, 1.855, 23.883], [10.263, 2.221, 18.647], [1.519, 5.813, 24.257], [10.272, 7.108, 23.886], [4.914, 8.774, 18.677], [3.269, 0.607, 22.298], [1.573, 7.236, 20.585], [5.019, -0.807, 22.783], [5.016, 4.442, 22.777], [8.684, 8.769, 18.794], [6.772, 5.853, 22.295], [5.085, 4.705, 20.563], [8.515, 0.56, 24.255], [1.564, 8.651, 19.175], [8.722, 8.617, 16.855], [3.284, 0.883, 20.17], [8.52, 5.81, 24.25], [1.518, 4.446, 22.781], [6.648, 6.088, 20.213], [1.515, 3.007, 24.31], [8.541, 1.97, 20.504], [1.533, 1.994, 20.419], [3.347, 4.745, 18.655], [5.017, 3.001, 24.305], [1.517, 3.456, 18.914], [1.533, 4.72, 20.559], [10.275, 0.609, 22.3], [3.27, 7.106, 23.884], [4.869, -1.301, 16.785], [5.042, 1.948, 20.196], [6.836, -0.726, 18.759], [8.616, -0.539, 20.609], [8.517, 3.003, 24.306], [8.418, 4.681, 20.658], [10.271, 8.58, 22.497], [8.402, 7.177, 20.068], [3.176, 2.212, 18.521], [6.768, 3.327, 22.492], [3.322, 6.098, 20.176], [10.406, -0.501, 18.654], [5.02, 5.808, 24.25], [3.268, 5.857, 22.297], [10.28, 5.859, 22.298], [4.995, 3.306, 16.666], [8.518, 4.442, 22.779], [10.482, 7.459, 18.641], [3.266, 3.329, 22.495], [8.519, -0.808, 22.784], [5.021, 8.25, 24.309], [8.517, 8.252, 24.309], [1.521, 8.255, 24.314], [4.963, 3.32, 18.625], [6.724, 8.469, 15.351], [9.952, 6.114, 16.419], [6.889, 5.937, 17.545], [3.137, 7.438, 18.52], [6.929, 2.229, 18.552], [9.533, 3.304, 16.225], [7.046, 3.481, 15.169], [3.172, 5.616, 16.207], [0.478, 5.357, 14.289], [9.774, 0.441, 16.091], [3.119, -0.494, 18.662], [1.067, 2.048, 15.676], [6.905, 4.83, 18.459], [7.411, 5.82, 16.336], [3.326, 0.741, 15.997], [7.696, 0.87, 14.521], [10.916, 3.124, 16.203]]}, "run_times": ["melt and quench of 2 cells with the learned potential PET-MAD, 64 runs (161 atoms): 2,412 to 5,776 s each on 4 vCPUs (AMD EPYC, Intel Xeon).", "r²SCAN relaxation, 127 runs (161 atoms): 145 to 1,361 s each on 16 vCPUs (AMD EPYC, Intel Xeon).", "HSE06 single point, 4 runs (161 atoms): 415 to 1,049 s each on 16 vCPUs (AMD EPYC, Intel Xeon)."]}